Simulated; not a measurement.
{"formula": "Gd3NbO7", "space_group": "Cmcm", "property": "orbital make-up of the electronic states", "method": {"name": "r²SCAN, with Löwdin's projections of the states", "program": "our DFT code", "known_error": "In our tests on 61 crystals, our DFT code and VASP agreed within 0.05 eV on a centre and 1 point on a share nine times in ten, but another choice of orbitals often changes a share by 10 to 60% of itself, and typically moves a centre by 0.1 eV, or by 0.3 for an early metal's d and 0.7 for a metal's p."}, "notes": ["Our DFT code projects the states on free atoms' orbitals, made orthogonal by Löwdin's method, and our own script averages over energy, so counts and shares are approximate.", "A shell's centre is the mean energy of the middle 80% of its filled states, over all its element's atoms, and its marks are the means around their 10% and 90% points. Its count includes its share of the bonds, so a formally empty shell has one too.", "What a shell has below the lowest energy that is counted, as in the 2s bands of N, O and F, is left out, so its count can be short.", "r²SCAN puts Gd's filled 4f states about 3 eV too high, and its empty ones too low.", "Energies are from the valence-band top, and states are counted down to −12 eV. A shell may have gaps between its marks, so its centre is a mean and needn't be a level. Weight in a distant band can pull a mark far out, and the centre too.", "The shares of the highest filled and the lowest empty state are means over any states that are degenerate with them. Those within 0.3 eV can differ, since a flatter band nearby can outweigh that state.", "The rest of the states lies in shells that aren't named, such as most elements' outer s, or in no orbital, as between the atoms. Most metals' empty p shells aren't projected on, so their neighbours' counts and shares take in part of that weight.", "The d shell of Gd is wide enough to take in part of the neighbours' states, so its weight in the filled states can be too high.", "These states are calculated without spin–orbit coupling, which would split Gd 4f.", "The remaining notes are on the crystal's structure and ground state.", "In a wide-gap oxide of Ti, V, Nb, Ta, Mo or W, the gap in r²SCAN is typically 0 to 15% below the measured edge of absorption, by our tests.", "r²SCAN can choose the wrong magnetic order, or give one to a crystal that really has none."], "caution": "The crystal's structure or ground state is in some doubt; see the notes after the results.", "structure": {"cell": {"a": 7.479, "b": 10.617, "c": 7.563}, "sites": [["Gd", "4a", 0, 0, 0], ["Gd", "8g", 0.2325, 0.2678, 0.25], ["Nb", "4b", 0, 0.5, 0], ["O", "4c", 0, 0.1365, 0.25], ["O", "4c", 0, 0.4361, 0.25], ["O", "4c", 0, 0.871, 0.25], ["O", "16h", 0.1952, 0.3765, 0.5315]], "relaxed_in": "r²SCAN", "starting_structure": "a calculated one from the Materials Project"}, "values": {"filled_shells": {"Gd 5d": {"electrons_per_atom": 1.1, "centre_eV": -2.61, "lower_mark_eV": -4.1, "upper_mark_eV": -1.1}, "Gd 4f": {"electrons_per_atom": 7.1, "centre_eV": -2.35, "lower_mark_eV": -2.9, "upper_mark_eV": -1.5}, "Nb 4d": {"electrons_per_atom": 2.5, "centre_eV": -4.02, "lower_mark_eV": -5.1, "upper_mark_eV": -2.2}, "O 2p": {"electrons_per_atom": 4.9, "centre_eV": -2.18, "lower_mark_eV": -4.2, "upper_mark_eV": -0.6}}, "shares_within_0.3_eV_of_the_valence_band_top_percent": {"O 2p": 83, "Gd 4f": 11, "Gd 5d": 2, "the rest": 3}, "shares_within_0.3_eV_of_the_conduction_band_bottom_percent": {"Nb 4d": 74, "O 2p": 16, "Gd 5d": 4, "Gd 4f": 3, "the rest": 3}, "shares_of_the_highest_filled_state_percent": {"O 2p": 88, "Gd 4f": 9, "Gd 5d": 1, "the rest": 2}, "shares_of_the_lowest_empty_state_percent": {"Nb 4d": 79, "O 2p": 12, "Gd 5d": 6, "Gd 4f": 2, "the rest": 1}}, "ground_state": {"method": "r²SCAN", "program": "our DFT code", "energy_above_hull_meV_per_atom": 0, "magnetic_order": "antiferromagnetic", "kind_of_order_is_decided_in_this_method": false}, "notes_on_the_results": {"notes": ["The remaining notes are on the crystal's structure and ground state.", "The magnetic order is undecided, since the lowest states are too close to rank with confidence.", "The gap depends on the order: in r²SCAN and on the same k-points, another state, with a net moment of 7.0 μB per formula unit, has a gap that is 0.19 eV narrower."]}, "run_times": {"this_property": ["Our DFT code, r²SCAN single point with density of states (22 atoms, 4×4×4 k-mesh, 648-point k-mesh for the density of states, spin-polarised): 4.3 min on 16 vCPUs (AMD EPYC)."]}}